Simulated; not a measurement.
{"formula": "TlCuTiSe3", "space_group": "P2_1/m", "property": "spin–orbit splittings at the band edges", "method": {"name": "r²SCAN with spin–orbit coupling", "program": "dft", "known_error": "In our tests on 11 semiconductors with no atom heavier than tellurium, r²SCAN's split-off energies were typically 5% under the measured ones (in Carrier and Wei, arXiv:cond-mat/0403409), while its gaps are usually too narrow, and its spin splittings have had only one test against measurement (Sakano et al., arXiv:1205.3005)."}, "notes": ["The bands, and so the gap, were made self-consistent with spin–orbit coupling, with no atom moved.", "The crystal has an inversion, which with time reversal keeps every level twofold, so no band's spins are split.", "Coordinates of k are in the reciprocal axes of the conventional cell.", "The remaining notes are on the crystal's structure and ground state.", "r²SCAN puts Cu's and Ag's filled d levels too high, so such a compound's gap is typically 0.6 to 1.1 eV too narrow, and can close."], "structure": {"cell": {"a": 8.206, "b": 3.749, "c": 9.846, "beta": 113.18}, "sites": [["Tl", "2e", 0.2332, 0.25, 0.2188], ["Cu", "2e", 0.4228, 0.25, 0.8971], ["Ti", "2e", 0.8014, 0.25, 0.3317], ["Se", "2e", 0.4039, 0.25, 0.6487], ["Se", "2e", 0.7446, 0.25, 0.0641], ["Se", "2e", 0.9588, 0.25, 0.6246]], "relaxed_in": "r²SCAN", "starting_structure": "a calculated one, made by putting other elements into a structure from the Materials Project or the Crystallography Open Database and relaxing it with the learned potential PET-OMat"}, "values": {"r²SCAN_gap_without_the_coupling_eV": 0.35, "r²SCAN_gap_with_the_coupling_eV": 0.3, "valence_top_at": "zone-boundary point k = (0.5, 0, −0.5)", "conduction_bottom_at": "near k = (0.25, 0, 0.04)", "valence_spin_splitting_meV": 0, "valence_spin_splitting_coefficient_α_eV_Å": 0, "conduction_spin_splitting_meV": 0, "conduction_spin_splitting_coefficient_α_eV_Å": 0}, "ground_state": {"method": "r²SCAN", "program": "dft", "energy_above_hull_meV_per_atom": 7, "magnetic_order": "none"}, "notes_on_the_results": {"notes": ["Without the coupling, neither edge is a threefold level that lies clear of the other bands, so no split-off energy is given."]}, "run_times": {"this_property": ["r²SCAN+SOC single point with band energies (12 atoms, 60 k-points, with a search for the band edges over many further k-points): 15 s on 16 vCPUs (AMD EPYC)."]}}